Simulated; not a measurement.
{"title": "A matched pair for the selective deposition of Co: CoCp(CO)₂, with SiMe₂(NMe₂)₂ as the inhibitor, on Cu(111) and on SiOCH", "precursor": "CoCp(CO)₂ [dicarbonyl(cyclopentadienyl)cobalt]", "inhibitor": "SiMe₂(NMe₂)₂ [bis(dimethylamino)dimethylsilane]", "co-reactant": "H₂ [hydrogen]", "series": ["Selective deposition: each precursor, after SiMe₂(NMe₂)₂ [bis(dimethylamino)dimethylsilane], on two surfaces. The first is bare Cu(111), and the second is methylated amorphous SiO₂ (a model of SiOCH), with 2.8 Si–CH₃ and 1.4 OH per nm²", "Selective deposition: CoCp(CO)₂ [dicarbonyl(cyclopentadienyl)cobalt], after each inhibitor, on two surfaces. The first is bare Cu(111), and the second is methylated amorphous SiO₂ (a model of SiOCH), with 2.8 Si–CH₃ and 1.4 OH per nm²"], "method": "Plane-wave PAW DFT, on periodic slabs. Learned potentials quenched any glass and proposed the poses and paths, and r²SCAN+rVV10 refined the lowest, so it gives the structures, bond lengths and charges. The other functionals' energies are single points on those structures, with hybrids only where the slab has a gap. A lower pose or path may exist, and only a few sorts of first reaction were searched. On a layer those were up to three sorts at what is left of the surface, and one attack on the inhibitor.", "known_errors": "Such calculations failed our test of whether they predict a measured selectivity. A kinetic rule, which we fixed beforehand, turned their energies into a call of growth on one surface, on the other, or with no selectivity. It was right for 22 of 50 published cases (44%), where always saying “no selectivity” is right for 25. Of the 25 selective cases it got 6 and had 3 backwards, and it called 9 of the other 25 selective. Where all the functionals agreed it was right for 19 of 38. On 24 further cases it got 11, as does that same guess. This tests the slabs, the energies and that rule together, and says nothing of any one energy's accuracy. The simpler comparisons of rates that are given here weren't tested themselves, and neither they nor the methods' agreement should be read as a forecast of whether or where a film grows. Each surface is one small, ideal patch, which is taken to stay as it is. A rate is that of the most reactive site that was found, however scarce, so a face with few such sites can seem as reactive as one with many. Steps, grain boundaries, dirt, later reactions, the precursor's decomposition in the gas and the growth of nuclei are left out, so a ratio of first steps' rates isn't a film's selectivity. This method's transition states missed our check against measurements: r²SCAN+rVV10 put 18 of 19, mostly of small molecules on silicon and metals, lower against the gas than experiments do, and was off by 0.38 eV on average (76% of their mean size, or 3.7 decades in a rate at 250 °C), and rev-vdW-DF2 by 0.30 eV (59%). A second check judged r²SCAN+rVV10's mean errors by pass marks that we fixed beforehand. Its measurements are mostly of small molecules, and its desorptions mostly of weakly bound ones, near 200 K. The 55 free-energy barriers to desorption from metals were 22% off, mostly too high, which passes, but is no better than guessing one value for all (rev-vdW-DF2 was 30% off, mostly too low, and misses). Without Au and Ag r²SCAN+rVV10's error is 32%, which would miss. The 31 on bare oxides and graphite were 18% off, which passes (rev-vdW-DF2 was 29% off, and misses). The 20 prefactors of desorption were 1.5 decades off, mostly too high, which only just passes, but is no better than guessing one value for all. The 16 free-energy barriers to a first reaction on metals were 26% off, mostly too low, which misses (rev-vdW-DF2 was 26% off, mostly too low, and misses). The 14 free-energy barriers to a layer's decomposition on metals were 51% off, mostly too high, which misses, and is no better than guessing one value for all (rev-vdW-DF2 was 50% off, and misses). The worst was four times too high, in a perfect layer that left its fragments no free site, and 3 more layers gave no value. The 10 chances that a precursor reacts at a collision were 4.2 decades off, too high in 8, which misses, and is no better than guessing one value for all (rev-vdW-DF2 was 4.0 decades off, too high in 8, and misses). About half of those references are our estimates from the dose that saturates a face, whereas the calculation is for its best site. The 12 chances that H₂ or CH₄ reacts at a collision with a metal were 1.6 decades off, too high in 12, which passes (rev-vdW-DF2 was 1.0 decades off, too high in 10, and passes). The 43 full layers' densities were 27% off, which misses. On metals the outcome was right for 42 of 43 molecules that react on heating, and 18 of 27 that leave whole, which misses. Another 5 of its slowest cases hadn't ended. No rate was checked for a precursor of Mo, Ru or Hf, on a native oxide, or for any precursor on a layer. The SiOCH slab may not be in its lowest form. ", "definitions": "Energies are electronic ones, in eV, with no zero-point term. A binding energy, a top and a reaction energy count from the surface and the molecule apart, and are negative where they lie lower. A reaction's top is its highest saddle, or what stands in for one, and its products may lie higher still. Its barrier is that top above the whole molecule's bound state, as it's given. No barrier was searched between that state and the gas or a path's start, so the desorption barrier is taken as the binding's size. A reaction's values are those of the site where its path was followed, and its product may lie lower at another. A table of the fastest reaction's rates takes each method's own fastest at each temperature. But on a layer each reaction's way in from the gas was followed too, and gives the top where it's the harder step. A layer's loss counts from the intact layer, with any co-reactant apart. It's that of one of the better-held molecules, so a weaker one may go sooner, and the last ones later. A method that has no value for it is given r²SCAN+rVV10's in the fates. Those and the uptakes are a freshly dosed layer's, before any co-reactant. A star marks what is bound to the surface, and ·H a molecule or ligand that has taken up a hydrogen.", "rates": {"about": "Rates are by transition-state theory, from each named method's energies on r²SCAN+rVV10's structures, with a value for each temperature. The spread is the range of the methods' logarithms. rev-vdW-DF2 and optB88-vdW are close kin, so their agreement shows little. Gases are ideal, with their translation, rigid rotation, symmetry number and spin. Calculated vibrations are r²SCAN+rVV10's harmonic ones, of the whole molecule and of the surface's light atoms that it engages. A small imaginary one counts as real, and any under 50 cm⁻¹ is raised to that. Estimated vibrations come from a rule of ours, which turns a gas's rigid motions into soft vibrations and is fitted to calculated ones, so their prefactors are only typical ones. On 919 calculated states, most of them outside that fit, it misses the free energy's thermal part by 12% on average (about 13-fold in a rate at 280 °C), and by far more with bulky ligands, so it's shifted to match a like calculated state where there is one. For a bulky precursor that is bonded or reacting on an insulator's layer, that shift instead comes from fits of ours to how tightly its structure is held, made on about 4,000 calculated states. With each face left out in turn, they miss those states' thermal part by 5% on average (about threefold in a rate at 250 °C). They're less sure in the most crowded states, and at a top that is no saddle. Every site is taken to cover 0.2 nm², to match the calculated one, to ignore its neighbours and to trap each molecule that strikes it while it's empty. Desorption follows from that by detailed balance. “At once” marks a constant over kT/h, about 10¹³ s⁻¹, where this theory fails and no spread is given. A reaction's rate is how fast an unreacted site is converted for good, if that were its only reaction. A product can fall back until its by-product leaves, or until a further step uses it up, which is assumed to take a second. Only the time that a site spends unreacted is counted, so a rate can exceed that step's. A layer's group that leaves as a molecule counts as lost only once it's in the gas. An H atom that splits off an arriving molecule on a metal is assumed not to return. The rate includes the wait for a molecule, so it can't exceed the collisions, and methods that all reach that limit may still differ on the barrier. Tunnelling, other conformers and a weakly bound molecule's free gliding are left out, so the spread isn't the whole error. These are single steps on an ideal face, and not rates of growth.", "celsius": [150, 250, 350], "pressures_Pa": {"precursor": 10, "inhibitor": 100, "co-reactant": 100}}, "surfaces": {"Cu(111)": {"is": "bare Cu(111)", "work_function_eV": {"r²SCAN+rVV10": 4.93}}, "SiOCH": {"is": "methylated amorphous SiO₂ (a model of SiOCH), with 2.8 Si–CH₃ and 1.4 OH per nm²", "note": "This is one patch of 1.5 nm² of one glass, whose sites differ from each other and from other patches'. It has strained small rings, and hollows about 5 Å deep. Its methyls are all on top, where a real low-k film also has them inside, and often pores.", "slab's_band_edges_from_the_vacuum_eV": {"r²SCAN+rVV10": {"highest_filled": -7.73, "lowest_empty": -1.43}, "HSE06-D3(BJ)": {"highest_filled": -8.57, "lowest_empty": -1.24}}}}, "precursor_on_the_clean_surfaces": {"SiOCH": {"cell": "1.45 nm², 109 atoms before the gas, 1×1 k-points and 540 eV", "whole_molecule": {"held_by": "no bond or hydrogen bond, going by distances", "shortest_distances_Å": {"its C to the face's H": 2.5}, "bader_charge_of_the_bound_molecule_e": 0.03, "binding_energy_eV": {"r²SCAN+rVV10": -0.75, "rev-vdW-DF2": -0.63, "optB88-vdW": -0.94, "HSE06-D3(BJ)": -0.82, "ωB97M-V": -0.81, "spread": "0.31 eV (41%)"}, "vibrations": "calculated", "desorption": {"log10_prefactor_per_second_at_250_C": 17.6, "log10_rate_constant_per_second": {"r²SCAN+rVV10": [10.1, 11.5, 12.5], "rev-vdW-DF2": [11.4, 12.6, "at once"], "optB88-vdW": [7.8, 9.7, 10.9], "HSE06-D3(BJ)": [9.2, 10.8, 11.9], "ωB97M-V": [9.3, 10.9, 11.9], "spread": [3.6, 2.9, null]}}}, "fastest_reaction_by_r²SCAN+rVV10_at_250_C": {"equation": "O–H* + CoCp(CO)₂ → O–Co(CO)₂* + CpH", "sort": "exchange of its C₅H₅ with the face's O–H", "lengths_at_its_top_Å": {"O–H, parting": 1.38, "H–C, forming": 1.28, "Co–O, forming": 1.88}, "barrier_eV": {"r²SCAN+rVV10": 1.86, "rev-vdW-DF2": 1.75, "optB88-vdW": 1.74, "HSE06-D3(BJ)": 1.87, "ωB97M-V": 2.0, "spread": "0.26 eV (14%)"}, "top_eV": {"r²SCAN+rVV10": 1.12, "rev-vdW-DF2": 1.12, "optB88-vdW": 0.8, "HSE06-D3(BJ)": 1.05, "ωB97M-V": 1.19, "spread": "0.39 eV (35%)"}, "reaction_energy_with_the_by_product_in_the_gas_eV": {"r²SCAN+rVV10": 1.64, "rev-vdW-DF2": 1.52, "optB88-vdW": 1.27, "HSE06-D3(BJ)": 1.38, "ωB97M-V": 1.47, "spread": "0.37 eV (23%)"}, "desorption_barrier_of_the_by_product_eV": {"r²SCAN+rVV10": 0.84, "rev-vdW-DF2": 0.72, "optB88-vdW": 0.83, "HSE06-D3(BJ)": 0.71, "ωB97M-V": 0.82, "spread": "0.13 eV (15%)"}, "vibrations": "calculated", "log10_prefactor_per_second_at_250_C": 12.6}, "other_reactions": [{"equation": "CoCp(CO)₂ → Co(C₅H₅)(CO)* + CO", "r²SCAN+rVV10": {"top_eV": 1.21, "reaction_energy_with_the_by_product_in_the_gas_eV": 1.65}}]}}, "inhibitor_on_the_clean_surfaces": {"Cu(111)": {"cell": "0.88 nm², 64 atoms before the gas, 4×4 k-points and 510 eV", "whole_molecule": {"held_by": "no bond or hydrogen bond, going by distances", "shortest_distances_Å": {"its N to the face's Cu": 2.35}, "its_most_stretched_bond": "Si–N, by 3%", "bader_charge_of_the_bound_molecule_e": 0.01, "binding_energy_eV": {"r²SCAN+rVV10": -1.16, "rev-vdW-DF2": -0.77, "optB88-vdW": -0.94, "spread": "0.39 eV (34%)"}, "vibrations": "calculated", "desorption": {"log10_prefactor_per_second_at_250_C": 19.7, "log10_rate_constant_per_second": {"r²SCAN+rVV10": [6.9, 9.4, 11.0], "rev-vdW-DF2": [11.5, "at once", "at once"], "optB88-vdW": [9.5, 11.5, 12.8], "spread": [4.6, null, null]}}}, "fastest_reaction_by_r²SCAN+rVV10_at_250_C": {"equation": "SiMe₂(NMe₂)₂ → C₆H₁₇N₂Si* + H*, by C–H scission", "doubts": ["Some of these results are doubtful; see the notes after them."], "sort": "scission of one of its C–H bonds", "lengths_at_its_top_Å": {"C–H, parting": 1.96}, "bader_charge_of_the_gas's_atoms_at_its_end_e": -0.38, "barrier_eV": {"r²SCAN+rVV10": 1.09, "rev-vdW-DF2": 0.92, "optB88-vdW": 0.98, "spread": "0.17 eV (16%)"}, "top_eV": {"r²SCAN+rVV10": -0.06, "rev-vdW-DF2": 0.15, "optB88-vdW": 0.04, "spread": "0.21 eV"}, "reaction_energy_eV": {"r²SCAN+rVV10": -0.47, "rev-vdW-DF2": -0.07, "optB88-vdW": -0.18, "spread": "0.40 eV (85%)"}, "vibrations": "calculated", "log10_prefactor_per_second_at_250_C": 14.9, "notes_on_the_results": {"doubts": ["By r²SCAN+rVV10 at 250 °C its H could return within a second, so its rate holds only if that H is carried off.", "Its reaction energy is that of a lower form of the product, to which no way was calculated."]}}, "log10_rate_of_the_fastest_reaction_per_site_per_second": {"r²SCAN+rVV10": [1.8, 1.5, 1.3], "rev-vdW-DF2": [-0.7, -0.6, -0.5], "optB88-vdW": [0.6, 0.5, 0.4], "spread": [2.5, 2.1, 1.8]}, "other_reactions": [{"equation": "SiMe₂(NMe₂)₂ → SiMe₂(NMe₂)* + NMe₂*", "doubts": ["Some of these results are doubtful; see the notes after them."], "r²SCAN+rVV10": {"top_eV": 0.23, "reaction_energy_eV": -0.65}, "notes_on_the_results": {"doubts": ["At 250 °C its product mostly falls back.", "Another proposed path, which might be lower, came to nothing in DFT.", "On its path the molecule comes near its periodic image, so the values include that contact.", "Its reaction energy is that of a lower form of the product, to which no way was calculated."]}}]}, "SiOCH": {"cell": "1.45 nm², 109 atoms before the gas, 1×1 k-points and 540 eV", "whole_molecule": {"held_by": "1 hydrogen bond between its N and the face's H", "shortest_distances_Å": {"its N to the face's H": 1.6}, "bader_charge_of_the_bound_molecule_e": 0.1, "binding_energy_eV": {"r²SCAN+rVV10": -0.92, "rev-vdW-DF2": -0.86, "optB88-vdW": -1.1, "HSE06-D3(BJ)": -0.95, "ωB97M-V": -0.9, "spread": "0.24 eV (26%)"}, "vibrations": "calculated", "desorption": {"log10_prefactor_per_second_at_250_C": 18.3, "log10_rate_constant_per_second": {"r²SCAN+rVV10": [8.5, 10.4, 11.6], "rev-vdW-DF2": [9.1, 10.8, 12.0], "optB88-vdW": [6.3, 8.6, 10.1], "HSE06-D3(BJ)": [8.0, 10.0, 11.3], "ωB97M-V": [8.6, 10.5, 11.7], "spread": [2.8, 2.2, 1.9]}}}, "fastest_reaction_by_r²SCAN+rVV10_at_250_C": {"equation": "O–H* + SiMe₂(NMe₂)₂ → O–SiMe₂(NMe₂)* + HNMe₂", "sort": "exchange of its NMe₂ with the face's O–H", "lengths_at_its_top_Å": {"O–H, parting": 1.72, "H–N, forming": 1.04, "Si–O, forming": 2.26}, "barrier_eV": {"r²SCAN+rVV10": 0.56, "rev-vdW-DF2": 0.56, "optB88-vdW": 0.52, "HSE06-D3(BJ)": 0.6, "ωB97M-V": 0.48, "spread": "0.12 eV (21%)"}, "top_eV": {"r²SCAN+rVV10": -0.36, "rev-vdW-DF2": -0.31, "optB88-vdW": -0.58, "HSE06-D3(BJ)": -0.35, "ωB97M-V": -0.42, "spread": "0.27 eV (75%)"}, "reaction_energy_with_the_by_product_in_the_gas_eV": {"r²SCAN+rVV10": -1.1, "rev-vdW-DF2": -1.01, "optB88-vdW": -1.2, "HSE06-D3(BJ)": -1.18, "ωB97M-V": -1.14, "spread": "0.19 eV (17%)"}, "desorption_barrier_of_the_by_product_eV": {"r²SCAN+rVV10": 0.42, "rev-vdW-DF2": 0.39, "optB88-vdW": 0.57, "HSE06-D3(BJ)": 0.47, "ωB97M-V": 0.46, "spread": "0.18 eV (43%)"}, "vibrations": "calculated", "log10_prefactor_per_second_at_250_C": 11.1}, "log10_rate_of_the_fastest_reaction_per_site_per_second": {"r²SCAN+rVV10": [0.3, -0.2, -0.5], "rev-vdW-DF2": [-0.3, -0.6, -0.9], "optB88-vdW": [2.9, 2.0, 1.3], "HSE06-D3(BJ)": [0.3, -0.2, -0.5], "ωB97M-V": [1.1, 0.5, 0.1], "spread": [3.2, 2.6, 2.2]}}}, "inhibitor_layers": {"Cu(111)": {"form": "a layer of SiC₆H₁₇N₂ from SiMe₂(NMe₂)₂, held by C–Cu bonds (SiMe₂(NMe₂)₂ → SiC₆H₁₇N₂* + ½ H₂)", "molecules_in_the_cell": 3, "molecules_per_nm2": 2.0, "height_Å": 6.1, "bonds_to_the_face": {"C–Cu": {"for_each_molecule": 1.7, "mean_Å": 2.16}, "N–Cu": {"for_each_molecule": 0.7, "mean_Å": 2.19}}, "share_of_the_face_hidden_from_above": 0.95, "widest_opening_from_above_Å": 1.1, "widest_opening_with_one_missing_Å": 5.5, "energy_of_adding_the_first_eV": {"r²SCAN+rVV10": -0.42, "rev-vdW-DF2": 0.03, "optB88-vdW": -0.05, "spread": "0.45 eV (107%)"}, "notes_on_the_results": {"doubts": ["By r²SCAN+rVV10 this form wouldn't be taken up in 100 s at 100 Pa and then stay for a second, between 100 and 300 °C, so the layer may not form.", "At 200 °C, with the inhibitor at 100 Pa and what it gives off at 0.1 Pa, this layer's free energy is about 1.4 eV a cell above that of the clean face, by r²SCAN+rVV10 and a lone molecule's thermal terms. So it would fill only with more of the inhibitor, or less of that gas."]}}, "SiOCH": {"form": "a layer of SiC₄H₁₂N from SiMe₂(NMe₂)₂, held by Si–O bonds, in place of some of the face's H (SiMe₂(NMe₂)₂ + H* → SiC₄H₁₂N* + C₂H₇N)", "doubts": ["Some of these results are doubtful; see the notes after them."], "molecules_in_the_cell": 1, "molecules_per_nm2": 0.7, "height_Å": 3.2, "bonds_to_the_face": {"Si–O": {"for_each_molecule": 1.0, "mean_Å": 1.64}}, "share_of_the_face_hidden_from_above": 0.26, "widest_opening_from_above_Å": 9.1, "face's_protons_left_in_the_cell": {"O–H": 1}, "energy_of_adding_the_first_eV": {"r²SCAN+rVV10": -1.12, "rev-vdW-DF2": -1.04, "optB88-vdW": -1.25, "HSE06-D3(BJ)": -1.21, "ωB97M-V": -1.17, "spread": "0.21 eV (19%)"}, "loss_by_H₂": {"equation": "C₄H₁₂NSi* + H₂ → C₄H₁₃NSi + H*", "top_eV": {"r²SCAN+rVV10": 2.5, "rev-vdW-DF2": 2.39, "optB88-vdW": 2.48, "HSE06-D3(BJ)": 2.52, "ωB97M-V": 2.64, "spread": "0.25 eV (10%)"}, "reaction_energy_with_the_by_product_in_the_gas_eV": {"r²SCAN+rVV10": 1.63, "rev-vdW-DF2": 1.53, "optB88-vdW": 1.8, "HSE06-D3(BJ)": 1.63, "ωB97M-V": 1.66, "spread": "0.27 eV (17%)"}, "vibrations": "calculated", "log10_rate_per_molecule_per_second": {"r²SCAN+rVV10": [-27.3, -21.5, -17.5], "rev-vdW-DF2": [-25.9, -20.4, -16.6], "optB88-vdW": [-27.0, -21.2, -17.3], "HSE06-D3(BJ)": [-27.5, -21.6, -17.6], "ωB97M-V": [-28.9, -22.8, -18.6], "spread": [3.0, 2.4, 2.0]}}, "notes_on_the_results": {"doubts": ["The layer that we call full hides 26% of the face, not counting the face's own groups, and has an opening 9.1 Å wide. One more molecule can be added, and only our criterion on its energy stops the layer there."]}}}, "precursor_on_a_full_layer": {"Cu(111)": "It wasn't calculated, since this layer isn't shown to stay at any of these temperatures, by any of the methods.", "SiOCH": {"cell": "1.45 nm², with 126 atoms in the slab and its layer, 1×1 k-points and a cutoff of 540 eV", "whole_molecule": {"held_by": "no bond or hydrogen bond, going by distances", "shortest_distances_Å": {"its H to the face's O": 2.38}, "height_of_its_Co_above_the_undisturbed_layer's_highest_heavy_atom_Å": 0.1, "bader_charge_of_the_bound_molecule_e": 0.0, "binding_energy_eV": {"r²SCAN+rVV10": -0.56, "rev-vdW-DF2": -0.5, "optB88-vdW": -0.74, "HSE06-D3(BJ)": -0.61, "spread": "0.24 eV (43%)"}, "vibrations": "estimated", "desorption": {"log10_prefactor_per_second_at_250_C": 17.2, "log10_rate_constant_per_second": {"r²SCAN+rVV10": [11.8, 12.8, "at once"], "rev-vdW-DF2": [12.5, "at once", "at once"], "optB88-vdW": [9.7, 11.1, 12.1], "HSE06-D3(BJ)": [11.2, 12.4, "at once"], "spread": [2.8, null, null]}}}, "fastest_reaction_by_r²SCAN+rVV10_at_250_C": {"equation": "[C₄H₁₂NSi]* + CoCp(CO)₂ → [C₄H₁₂NSi]Co(C₅H₅)(CO)* + CO, where the inhibitor's group is in square brackets", "doubts": ["Its by-product was started where a simple model of dispersion holds it well, so it may bind more strongly elsewhere on the surface."], "sort": "an attack at a lone pair of the inhibitor's N", "lengths_at_its_top_Å": {"Co–C, parting": 2.3, "Co–N, forming": 2.13}, "barrier_eV": {"r²SCAN+rVV10": 1.77, "rev-vdW-DF2": 1.82, "optB88-vdW": 1.83, "HSE06-D3(BJ)": 1.7, "spread": "0.13 eV (7%)"}, "top_eV": {"r²SCAN+rVV10": 1.21, "rev-vdW-DF2": 1.31, "optB88-vdW": 1.09, "HSE06-D3(BJ)": 1.09, "spread": "0.22 eV (18%)"}, "reaction_energy_with_the_by_product_in_the_gas_eV": {"r²SCAN+rVV10": 1.19, "rev-vdW-DF2": 1.21, "optB88-vdW": 1.06, "HSE06-D3(BJ)": 1.01, "spread": "0.20 eV (17%)"}, "desorption_barrier_of_the_by_product_eV": {"r²SCAN+rVV10": 0.22, "rev-vdW-DF2": 0.2, "optB88-vdW": 0.33, "HSE06-D3(BJ)": 0.26, "spread": "0.13 eV (59%)"}, "vibrations": "estimated", "log10_prefactor_per_second_at_250_C": 12.1}, "log10_rate_of_the_fastest_reaction_per_site_per_second": {"r²SCAN+rVV10": [-16.1, -13.2, -11.2], "rev-vdW-DF2": [-17.3, -14.2, -12.1], "optB88-vdW": [-14.6, -12.1, -9.8], "HSE06-D3(BJ)": [-14.7, -12.1, -10.3], "spread": [2.7, 2.1, 2.3]}, "other_reactions": [{"equation": "O–H* + CoCp(CO)₂ → O–Co(CO)₂* + CpH", "r²SCAN+rVV10": {"top_eV": 1.59, "reaction_energy_with_the_by_product_in_the_gas_eV": 2.19}}, {"equation": "CoCp(CO)₂ → Co(C₅H₅)(CO)* + CO"}]}}, "precursor_on_a_layer_with_one_molecule_missing": {"Cu(111)": "It wasn't calculated, since this layer isn't shown to stay at any of these temperatures, by any of the methods.", "SiOCH": "The cell holds one molecule, so this is the clean surface."}, "comparison": {"about": "These are calculated steps on ideal slabs, and no forecast of whether or where a film grows, even where the methods agree. A rule that we built on such steps called 22 of 50 published cases of selective deposition rightly (44%), where always saying “no selectivity” gets 25. What follows comes from the same states as the rates above. The precursor's uptake is how often an empty site gains it for at least a second. Where the bound molecule stays that long, every collision is assumed to count, less any that a calculated saddle before that state turns back. Otherwise it's the collisions times the chance of its likeliest reaction that leaves its central atom there. It has a range where a product can fall back or carry that atom off, or where the whole molecule, if it ignored its neighbours, would fill most sites but leaves within a second, as the further step that uses that state up takes a second or no time. Where r²SCAN+rVV10 has a by-product leave within that second, its calculated exit is the further step, and gives no range. By our own criterion the inhibitor stays where a lone molecule takes the layer's form within 100 s at 100 Pa, and then can't return to the gas within a second. A form that loses an H to a metal, or an acidic one to a bare metallic nitride's N or a metal's adsorbed O (whose hop to the metal is assumed), stays instead unless it's over 0.2 eV uphill in free energy, with that H adsorbed or gone as H₂ at 0.1 Pa, and always where we lack the H's energy. The layer is then taken to be complete, unless heat removes one of its molecules, or takes one over the top of a scission on a metal (other than a β hydrogen's), within a second, which may only thin it, and the precursor then has no rate. Nor has it where a form that wouldn't last crosses such a top, or loses one of two fragments other than H, sooner than it returns to the gas. Otherwise, where no form stays the surface is taken to be clean, though a few molecules may still break there, and where only another form does, whose layer wasn't calculated, the precursor has no rate. A layer is full by our own cut-off on what a further molecule gains, and a missing molecule's site is as it was before the inhibitor came. Further bonds, cross-links and reactions of a molecule's leftover ligands are left out, and only a few sorts of loss were searched. A form that has given off a by-product is assumed not to return, though on a hydroxylated oxide it might, by taking a neighbouring OH's proton.", "the_inhibitor's_fate": {"Cu(111)": {"r²SCAN+rVV10": ["has no known fate (its layer's energies and a lone molecule's disagree)", "doesn't stay", "doesn't stay"], "rev-vdW-DF2": ["doesn't stay", "doesn't stay", "doesn't stay"], "optB88-vdW": ["doesn't stay", "doesn't stay", "doesn't stay"]}, "SiOCH": {"note": "These leave out its decomposition, which has no calculated rate.", "r²SCAN+rVV10": ["stays", "stays", "stays"], "rev-vdW-DF2": ["stays", "stays", "stays"], "optB88-vdW": ["stays", "stays", "stays"], "HSE06-D3(BJ)": ["stays", "stays", "stays"], "ωB97M-V": ["stays", "stays", "stays"]}}, "log10_of_the_precursor's_uptake_on_Cu(111)_over_that_on_SiOCH": {"without the inhibitor": {"r²SCAN+rVV10": [19.3, "13.3 to 15.9", "11.0 to 13.9"], "rev-vdW-DF2": ["13.1 to 18.3", "8.1 to 15.5", "6.9 to 13.4"], "optB88-vdW": ["10.1 to 15.0", "5.3 to 12.6", "3.9 to 11.0"], "spread": [9.2, 8.0, 7.1]}}, "at_250_C": {"the inhibitor": "By r²SCAN+rVV10, on Cu(111) the inhibitor doesn't stay, and on SiOCH it stays. On SiOCH one more molecule would still lower the free energy, by about 0.5 eV, so a real layer may be denser, and may block better. On SiOCH the layer that we call full hides only 26% of the face, not counting any groups of the face's own. On SiOCH each of its molecules keeps a reactive group on its Si, whose further reactions are left out. On SiOCH no rate is given for the layer's loss by heat.", "without the inhibitor": "By r²SCAN+rVV10, on Cu(111) the precursor is taken up by reacting (CoCp(CO)₂ → C₇H₄CoO₂* + H*, by C–H scission), at about 10^2 s⁻¹, or at about 10^4 s⁻¹ if the product of another path (CoCp(CO)₂ → Co(C₅H₅)(CO)* + CO*), which can fall back, is used up at once. On Cu(111) that holds only if the H that it loses doesn't return. On SiOCH the precursor is taken up by reacting (O–H* + CoCp(CO)₂ → O–Co(CO)₂* + CpH), at under 10^-10 s⁻¹. Its calculated uptake is at least tenfold faster on Cu(111) by all 3 methods."}}}